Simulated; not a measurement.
{"formula": "Rb2HfF6", "space_group": "P-3m1", "property": "spin–orbit splittings at the band edges", "method": {"name": "r²SCAN with spin–orbit coupling", "program": "dft", "known_error": "In our tests on 11 semiconductors with no atom heavier than tellurium, r²SCAN's split-off energies were typically 5% under the measured ones (in Carrier and Wei, arXiv:cond-mat/0403409), while its gaps are usually too narrow, and its spin splittings have had only one test against measurement (Sakano et al., arXiv:1205.3005)."}, "notes": ["The bands, and so the gap, were made self-consistent with spin–orbit coupling, with no atom moved.", "The crystal has an inversion, which with time reversal keeps every level twofold, so no band's spins are split.", "Coordinates of k are in the reciprocal axes of the conventional cell.", "The remaining notes are on the crystal's structure and ground state.", "The gap of a halide in r²SCAN is typically 25 to 35% too narrow, by our tests."], "values": {"r²SCAN_gap_without_the_coupling_eV": 8.18, "r²SCAN_gap_with_the_coupling_eV": 8.16, "valence_top_at": "near k = (0, 0.25, 0.33)", "conduction_bottom_at": "Γ", "valence_spin_splitting_meV": 0, "valence_spin_splitting_coefficient_α_eV_Å": 0, "conduction_spin_splitting_meV": 0, "conduction_spin_splitting_coefficient_α_eV_Å": 0}, "structure": {"cell": {"a": 6.106, "c": 4.773}, "sites": [["Rb", "2d", "1/3", "2/3", 0.3032], ["Hf", "1a", 0, 0, 0], ["F", "6i", 0.1584, 0.8416, 0.7698]], "relaxed_in": "r²SCAN", "starting_structure": "a measured one from the Crystallography Open Database"}, "ground_state": {"method": "r²SCAN", "program": "dft", "energy_above_hull_meV_per_atom": 0, "magnetic_order": "none"}, "notes_on_the_results": {"notes": ["Without the coupling, neither edge is a threefold level that lies clear of the other bands, so no split-off energy is given."]}, "run_times": {"this_property": ["r²SCAN+SOC single point with band energies (9 atoms, 80 k-points, with a search for the band edges over many further k-points): 6 s on 16 vCPUs (AMD EPYC)."]}}